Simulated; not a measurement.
{"formula": "In7IrVO8", "space_group": "F-43m", "property": "band gap", "method": {"name": "HSE06, without phonons or spin–orbit coupling, but for the values that name the coupling", "program": "dft", "known_error": "In our tests on seven magnetic oxides of Ti or V, HSE06's gap was 0.9 to 2.2 eV wider than the measured one."}, "notes": ["Whether the gap is direct is judged in the zone of the magnetic cell, which is twice as large as the crystal's primitive cell and folds its bands.", "HSE06 can hold up moments and open a false gap in a compound that is really a metal, as many with one d electron or a mixed valence are.", "That is with the moments along c, and is only an estimate, since a magnet's band edges may be other states in the two methods.", "The remaining notes are on the crystal's structure and ground state.", "r²SCAN can choose the wrong magnetic order, or give one to a crystal that really has none."], "caution": "The crystal's structure or ground state is in some doubt; see the notes after the results.", "structure": {"cell": {"a": 10.186}, "sites": [["In", "4a", 0, 0, 0], ["In", "24g", 0.5009, 0.25, 0.25], ["Ir", "4c", 0.25, 0.25, 0.25], ["V", "4b", 0.5, 0.5, 0.5], ["O", "16e", 0.6023, 0.6023, 0.6023], ["O", "16e", 0.8801, 0.8801, 0.8801]], "relaxed_in": "r²SCAN", "starting_structure": "a calculated one from the Open Quantum Materials Database"}, "values": {"band_gap_eV": 1.78, "gap_type": "indirect", "least_direct_gap_eV": 1.85, "band_gap_with_spin_orbit_eV": 1.78, "sizes_of_the_largest_moments_within_atomic_spheres_μB": {"V": 0.75}}, "ground_state": {"method": "r²SCAN", "program": "dft", "energy_above_hull_meV_per_atom": 0, "band_gap_eV": 0.2, "band_gap_with_spin_orbit_eV": 0.2, "magnetic_order": "antiferromagnetic", "kind_of_order_is_decided_in_this_method": false}, "notes_on_the_results": {"notes": ["Spin–orbit coupling doesn't change the gap in r²SCAN on this structure, and so is taken not to change HSE06's.", "The coupling changes the ground state's gap by at most a third, and on average narrows its direct gaps by under a third of the least one, so the bands are taken not to be inverted by it.", "The remaining notes are on the crystal's structure and ground state.", "The magnetic order is undecided, since the orders that were compared may have ended in different structures or states.", "A distortion to a lower symmetry shifts atoms by up to 0.04 Å, which is averaged out in the structure that is given.", "The ground state's band edges weren't searched for again with spin–orbit coupling, so its gap with that may be too wide."]}, "run_times": {"this_property": ["HSE06 single point with band energies, 2 runs (34 atoms, 16 k-points, bands at 4 k-points, spin-polarised): 94 s to 1.7 min each on 32 vCPUs."]}}